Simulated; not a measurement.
{"formula": "RbGdP4O12", "space_group": "P2_1/c", "property": "Mössbauer parameters", "of": {"nucleus": "155Gd"}, "method": {"name": "r²SCAN", "program": "dft", "known_error": "In our tests its isomer shifts missed 17 measured ones by 0.02 mm/s on average, of a range of 0.7."}, "notes": ["The parameters are for atoms at rest. Velocities are for the γ ray of 86.5 keV. The coupling is eQVzz, for the ground level's tabulated quadrupole moment Q of +1270 mb (Stone, IAEA, INDC(NDS)-0833, 2021).", "The isomer shift is against a source in SmPd₃, from the density at the nucleus by a straight line that is fitted to the measured shifts of 17 sites. Thirteen of those sites are in closely related silicides, and none is in an oxide. In our tests on three metals, Vzz was 0.4 to 1.6 times the measured one.", "Spin–orbit coupling is left out, which can move the gradients at and beside Gd. In our tests it moved some heavy elements' by next to nothing, and Bi's in Bi₂Se₃ by over half.", "The gradients are those of the magnetic state, whose order, uneven filling of the orbitals or slight distortion can give a site a gradient or an asymmetry that the structure's symmetry forbids.", "Where the asymmetry is near 1, the signs and Vzz's axis say little.", "The remaining notes are on the crystal's structure and ground state.", "The gap in r²SCAN is typically 20 to 30% too narrow, by our tests.", "r²SCAN can choose the wrong magnetic order, or give one to a crystal that really has none."], "caution": "The crystal's structure or ground state is in some doubt; see the notes after the results.", "structure": {"cell": {"a": 10.383, "b": 8.962, "c": 12.834, "beta": 124.71}, "sites": [["Rb", "4e", 0.2387, 0.0664, 0.0434], ["Gd", "4e", 0.3159, 0.7273, 0.8167], ["P", "4e", 0.0246, 0.0253, 0.2768], ["P", "4e", 0.1979, 0.6068, 0.0225], ["P", "4e", 0.3228, 0.172, 0.363], ["P", "4e", 0.3864, 0.0941, 0.7408], ["O", "4e", 0.0382, 0.5462, 0.8979], ["O", "4e", 0.0694, 0.5853, 0.7156], ["O", "4e", 0.1334, 0.5937, 0.3043], ["O", "4e", 0.154, 0.1558, 0.3401], ["O", "4e", 0.1614, 0.7092, 0.0938], ["O", "4e", 0.2647, 0.0496, 0.5958], ["O", "4e", 0.2761, 0.208, 0.7534], ["O", "4e", 0.2997, 0.6618, 0.9838], ["O", "4e", 0.3675, 0.0317, 0.3293], ["O", "4e", 0.4244, 0.5378, 0.3241], ["O", "4e", 0.4267, 0.2422, 0.4897], ["O", "4e", 0.482, 0.6798, 0.745]], "relaxed_in": "r²SCAN", "starting_structure": "a measured one from the Crystallography Open Database"}, "values": {"sites": {"Gd": {"isomer_shift_mm_per_s": 0.61, "quadrupole_coupling_mm_per_s": 4.59, "Vzz_1e21_V_per_m2": 10.4, "asymmetry": 0.89, "Vzz_axis": "at 60° to its shortest bond (to O)"}}}, "ground_state": {"method": "r²SCAN", "program": "dft", "energy_above_hull_meV_per_atom": 0, "magnetic_order": "ferromagnetic", "kind_of_order_is_decided_in_this_method": false}, "notes_on_the_results": {"notes": ["No hyperfine field is given, since in our tests at Eu and Gd its contact part was 3 to 8 times the whole measured field.", "The remaining notes are on the crystal's structure and ground state.", "The magnetic order is undecided, since the lowest states are too close to rank with confidence."]}, "run_times": {"this_property": ["r²SCAN single point with electric field gradients (72 atoms, 48 k-points, spin-polarised): 3.6 min on 16 vCPUs (AMD EPYC)."]}}